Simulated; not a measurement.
{"what": "The least recoil energy that knocks H₂O off a surface, as in sputtering and in the ion step of plasma atomic layer etching", "surface": "α-cristobalite SiO₂(101) with 4.9 single silanols per nm², then modified (added HF: 2 in the cell, or 1.2 per nm²)", "kick": "It's given to the group H₂O, led by its H, along the outward normal. All its atoms get the same velocity, whereas a real collision usually hits one. Of a recoil of the H alone, only 6% would be the motion of the group as a whole, so its threshold could be quite different.", "series": "Other records change the material, its ending, the modifier, its coverage, the kicked atoms or the angle.", "method": "Born–Oppenheimer molecular dynamics in plane-wave PAW DFT, with r²SCAN in VASP, a cutoff of 400 eV and no dipole correction. It has Γ alone, Gaussian smearing of 0.08 eV, whose free energy it follows, and the PAW files F, H, O and Si.", "search": "The kicked atoms are given one common velocity, and the rest start still, at 0 K. Velocity Verlet moves them on VASP's forces, with no thermostat and a time step that keeps each move under about 0.1 Å. As bonds stretch, the electrons are solved again from spin-polarised starts, and a lower state is taken. A trial near the threshold then goes back to about where that state became the lower. The energy that it still gains is added to the outward motion of the kicked atoms and their ligands. A trial ends once the leading atom has turned back, or has come clear, with whatever it carries, by 2.5 Å more than the covalent radii's sum and at least 4 Å, or by 0.8 Å less once it's over the whole slab and pulled by under 0.2 eV/Å. One that does neither in 1.6 ps or 700 steps, or that nears the slab's next image, counts as not leaving. One that is clear counts as leaving if it has energy to spare. That is its kinetic energy along the normal, less the binding that remains and the numerical drift of the total energy, of which a hot molecule, or one with atoms that weren't kicked, is charged only its rise's share. The binding comes from the slab and the fragment calculated apart, each neutral and as it stands. Kicks are tried until one that takes it off and one that doesn't lie within 6%. That assumes that a stronger kick never does less, which can fail where the atom runs into others or can take them with it. Where that seemed likely, a weaker kick was tried too.", "limits": "This is one site and one direction, and counts only the first flight. What leaves is taken to be neutral, and the electrons stay in their lowest state that was found. Their total spin is free to change, which a real flight may be too quick for, and would then cost more. There are no vibrations, which would spread the threshold, and no spin–orbit coupling, which would lower it for a heavy open-shell atom. It isn't the ion energy at which sputtering begins, since an ion passes on only part of its energy, and that has to be turned outwards.", "check_against_measurements": "Three thresholds in r²SCAN were checked against electron-beam damage. A threshold's largest part is the energy to free an atom, which was checked by 24 elements' cohesive energies, without zero-point or spin–orbit terms. In r²SCAN those are a mean of 0.36 eV (6%) off, and the differences between elements 0.51 eV (25%), of which 94% have the right sign. The three thresholds meet the marks that were set beforehand, and those differences miss theirs, of 20%. Neither check has a surface of this sort, so it's unchecked.", "slab": "F₂H₁₈O₆₄Si₃₂, over 163 Å². The slab was cut from the bulk crystal, with two sheets of tetrahedra. Its lowest layers are held at the bulk's places, and their cut bonds are capped with H. Its top was annealed with the learned potential PET-MAD-S 1.6, and r²SCAN+rVV10 then chose among several forms. The modified layer is the lowest, in r²SCAN+rVV10 in our DFT code, of those that learned potentials proposed after 3,779 trial structures. A plasma leaves a layer that is less ordered, and often thicker. Its lattice is r²SCAN+rVV10's, from our DFT code. Its free atoms were relaxed in r²SCAN in VASP, to a largest force of 0.03 eV/Å.", "threshold_in_r²SCAN": {"eV": 0.83, "between_eV": [0.8078, 0.8522], "found": "where the spare energy vanishes, by interpolation", "the_H_leaves_just_above_it_as": "H₂O", "ratio_to_the_frozen_removal_energy": 0.96}, "the_kicked_atoms": {"about": "In r²SCAN, before the kick. Bonds are judged by distance, up to 1.25 times the covalent radii's sum, but none is counted between a compound's cations, and only one for an H on a non-metal. Bader's charges scatter by about 0.1 e between like atoms.", "kicked_mass_Da": 18.0, "depth_of_the_H_under_the_highest_atom_Å": 0.12, "bonds_to_the_rest_Å": "none", "bonds_within_the_group_Å": {"H–O": [0.97], "O–H": [0.98]}, "nearest_contact": "O–H, at 1.65 Å. With no bond by that rule, it may still be held by its charge or by hydrogen bonds.", "Bader_charges_e": {"the_kicked_H": 0.67, "the_whole_group": 0.03}, "the_slab's_gap_on_these_k_points_eV": 6.38}, "frozen_removal_energy": {"about": "The energy to take the kicked atoms far away with every atom frozen, theirs and the slab's, as single points on the r²SCAN structure. The slab and the free atoms are each neutral, and each the lowest that a few starting spins led to. The other methods start from r²SCAN's electronic states, and only rVV10 has long-range dispersion. Nothing relaxes, so it's more than a desorption energy.", "eV": {"r²SCAN": 0.87, "r²SCAN+rVV10": 0.95, "PBEsol": 0.92, "RPBE": 0.53, "HSE06": 0.78}, "the_methods": "agree that it costs energy", "spread_eV": 0.42, "spread_%_of_r²SCAN's": 48.0, "moments_in_r²SCAN_μB": {"free H₂O": 0, "the slab that is left": 0.0}}, "trials_in_r²SCAN": [{"kick_eV": 0.8078, "outcome": "H₂O comes clear, but would fall back", "after_fs": 120, "steps_calculated": 80, "highest_rise_of_the_group's_centre_Å": 2.37, "binding_that_remains_eV": 0.11, "spare_eV": -0.02, "drift_of_the_total_energy_%_of_the_kick": 7.0}, {"kick_eV": 0.8522, "outcome": "H₂O leaves", "after_fs": 109, "steps_calculated": 73, "highest_rise_of_the_group's_centre_Å": 2.34, "binding_that_remains_eV": 0.12, "spare_eV": 0.02, "drift_of_the_total_energy_%_of_the_kick": 7.2}, {"kick_eV": 0.909, "outcome": "H₂O leaves", "after_fs": 102, "steps_calculated": 68, "highest_rise_of_the_group's_centre_Å": 2.34, "binding_that_remains_eV": 0.12, "spare_eV": 0.08, "drift_of_the_total_energy_%_of_the_kick": 6.6}, {"kick_eV": 1.515, "outcome": "H₂O leaves", "after_fs": 64, "steps_calculated": 43, "highest_rise_of_the_group's_centre_Å": 2.25, "kinetic_energy_along_the_normal_eV": 0.88, "binding_that_remains_eV": 0.14, "spare_eV": 0.67, "drift_of_the_total_energy_%_of_the_kick": 4.8}], "the_slowest_flight_that_left": {"about": "In r²SCAN, after the kick of 0.8522 eV. The rise, the kinetic energy and the pull are along the normal, for the centre of mass of the kicked atoms with any ligands that hung on them, less any that have broken away. Their moment is that within the PAW spheres, which hold only part of it.", "columns": ["fs", "rise_Å", "kinetic_energy_eV", "the_cell's_potential_energy_eV", "pull_back_eV_per_Å", "moment_μB"], "rows": [[17.8, 0.52, 0.73, 0.13, 0.39, 0.0], [37.3, 1.03, 0.53, 0.34, 0.38, 0.0], [59.8, 1.51, 0.36, 0.51, 0.31, 0.0], [88.3, 2.02, 0.24, 0.63, 0.14, 0.0]], "hardest_pull_eV_per_Å": 0.42, "at_a_rise_of_Å": 0.81, "as_H₂O_comes_clear": {"angle_from_the_normal_deg": 15, "kinetic_energy_of_its_sideways_motion_eV": 0.01, "kinetic_energy_of_its_rotation_and_vibration_eV": 0.01, "kinetic_energy_of_the_slab_eV": 0.02, "largest_move_of_an_atom_of_the_slab_Å": 0.28}}, "tests_of_the_method": {"The frozen removal energy in r²SCAN on a shifted 2×2 mesh": {"eV": 0.87, "difference_eV": 0.0, "difference_%": 0.0}}, "structure": {"about": "In Å, with atoms counted from 0.", "cell": [[12.857, 0.0, 0.0], [-2.052, 12.692, 0.0], [0.0, 0.0, 23.5]], "symbols": ["O", "O", "O", "O", "Si", "Si", "Si", "Si", "O", "O", "O", "O", "Si", "Si", "Si", "Si", "O", "O", "O", "O", "O", "O", "O", "O", "Si", "Si", "Si", "Si", "O", "O", "O", "O", "H", "H", "H", "H", "H", "H", "H", "H", "Si", "Si", "Si", "Si", "O", "O", "O", "O", "O", "O", "O", "O", "O", "O", "O", "O", "O", "O", "O", "O", "Si", "Si", "Si", "Si", "O", "O", "O", "O", "Si", "Si", "Si", "Si", "O", "O", "O", "O", "O", "O", "O", "O", "Si", "Si", "Si", "Si", "O", "O", "O", "O", "Si", "Si", "Si", "Si", "O", "O", "O", "O", "O", "O", "O", "O", "O", "O", "O", "O", "H", "H", "H", "F", "H", "H", "H", "H", "H", "H", "F", "H"], "positions": [[7.535, 10.621, 3.332], [5.86, 1.102, 3.332], [11.262, 7.448, 3.332], [2.133, 4.275, 3.332], [8.264, 12.061, 3.355], [6.589, 2.542, 3.355], [-0.866, 8.888, 3.355], [2.862, 5.715, 3.355], [9.266, 0.518, 3.774], [5.539, 3.691, 3.774], [10.942, 10.037, 3.774], [1.812, 6.864, 3.774], [3.929, 9.813, 3.843], [2.254, 0.294, 3.843], [7.656, 6.64, 3.843], [11.383, 3.467, 3.843], [5.402, 9.162, 3.898], [1.675, 12.335, 3.898], [9.129, 5.989, 3.898], [0.0, 2.816, 3.898], [4.058, 11.358, 4.29], [2.383, 1.84, 4.29], [7.785, 8.186, 4.29], [11.512, 5.013, 4.29], [6.907, 9.536, 4.345], [5.232, 0.017, 4.345], [10.634, 6.363, 4.345], [1.505, 3.19, 4.345], [9.48, 12.096, 4.414], [7.806, 2.577, 4.414], [0.351, 8.923, 4.414], [4.078, 5.75, 4.414], [8.755, 12.333, 2.0], [7.08, 2.814, 2.0], [-0.375, 9.16, 2.0], [3.353, 5.987, 2.0], [3.405, 9.703, 2.474], [1.73, 0.184, 2.474], [7.132, 6.53, 2.474], [10.859, 3.357, 2.474], [9.105, 1.718, 4.856], [5.373, 4.89, 4.849], [10.785, 11.239, 4.856], [1.647, 8.066, 4.847], [2.956, 9.013, 4.864], [-0.775, 12.199, 4.857], [6.679, 5.844, 4.867], [10.403, 2.68, 4.86], [6.901, 10.122, 5.851], [5.285, 0.669, 5.817], [10.607, 6.961, 5.85], [1.525, 3.838, 5.825], [8.944, 1.147, 6.36], [5.151, 4.317, 6.344], [10.659, 10.673, 6.364], [1.425, 7.499, 6.341], [5.642, 8.491, 7.493], [1.92, 11.61, 7.231], [9.262, 5.378, 7.466], [0.121, 2.154, 7.24], [6.366, 9.939, 7.361], [4.678, 0.373, 7.277], [10.062, 6.786, 7.358], [0.912, 3.562, 7.288], [5.322, 11.111, 7.718], [3.6, 1.518, 7.643], [9.078, 7.988, 7.769], [-0.102, 4.743, 7.711], [9.459, 1.313, 7.89], [5.683, 4.431, 7.864], [11.203, 10.888, 7.881], [2.011, 7.657, 7.839], [10.938, 0.707, 8.094], [7.165, 3.801, 7.971], [-0.177, 10.277, 8.1], [3.482, 6.992, 7.91], [2.179, 9.199, 8.271], [-1.551, 12.455, 8.25], [5.831, 5.978, 8.322], [9.574, 2.884, 8.278], [4.976, 7.334, 8.379], [1.375, 10.598, 8.379], [8.666, 4.197, 8.372], [12.474, 1.105, 8.373], [7.598, 10.042, 8.396], [5.842, 0.436, 8.39], [11.306, 6.814, 8.389], [2.097, 3.55, 8.386], [5.087, 12.266, 8.845], [3.385, 2.656, 8.775], [8.885, 9.179, 8.863], [-0.272, 5.922, 8.805], [8.431, 0.555, 8.867], [4.679, 3.628, 8.838], [10.192, 10.127, 8.872], [1.03, 6.873, 8.85], [6.219, 9.826, 11.47], [1.607, 11.282, 9.838], [9.932, 6.687, 11.478], [-0.211, 1.788, 9.843], [4.724, 11.651, 10.284], [3.028, 1.97, 10.205], [8.561, 8.646, 10.347], [-0.567, 5.331, 10.293], [3.394, 1.097, 10.399], [9.148, 7.976, 10.797], [-0.482, 4.382, 10.445], [8.677, 4.682, 9.894], [7.102, 9.542, 11.161], [2.514, 11.272, 10.189], [5.674, 9.036, 11.355], [5.348, 11.019, 10.744], [9.358, 5.934, 11.277], [-2.046, 6.39, 11.186], [4.942, 7.809, 9.901], [0.677, 1.754, 10.231]], "held_atoms": [0, 1, 2, 3, 4, 5, 6, 7, 8, 9, 10, 11, 12, 13, 14, 15, 16, 17, 18, 19, 20, 21, 22, 23, 24, 25, 26, 27, 28, 29, 30, 31, 32, 33, 34, 35, 36, 37, 38, 39], "kicked_atoms": [110, 96, 108], "direction_of_the_kick": [0, 0, 1], "moves_of_over_0.2_Å_by_the_end_of_the_trial_at_0.8522_eV": {"O 96": [-0.04, 0.25, 2.3], "H 108": [-0.32, -0.15, 2.29], "H 110": [-0.07, 0.6, 3.05], "H 111": [0.03, 0.23, 0.15]}}, "run_times": ["r²SCAN relaxation in VASP (116 atoms): 588 s on 32 vCPUs (AMD EPYC).", "single point in VASP (r²SCAN), 8 runs (113 to 116 atoms): 53 to 157 s each on 32 vCPUs (AMD EPYC, Intel Xeon).", "single points of a free atom or molecule in VASP, in several spin states (r²SCAN), 5 runs (3 atoms): 33 to 43 s each on 16 vCPUs (AMD EPYC, Intel Xeon).", "a leg of a r²SCAN trajectory in VASP, 4 runs (116 atoms): 1,604 to 2,444 s each on 32 vCPUs (AMD EPYC, Intel Xeon).", "single points in VASP (r²SCAN, r²SCAN+rVV10, PBEsol, RPBE), 2 runs (113 to 116 atoms): 124 to 136 s each on 32 vCPUs (AMD EPYC, Intel Xeon).", "single points of a free atom or molecule in VASP, in several spin states (r²SCAN, r²SCAN+rVV10, PBEsol, RPBE) (3 atoms): 53 s on 16 vCPUs (AMD EPYC).", "r²SCAN single point in VASP, with Bader's charges by critic2 (116 atoms): 102 s on 32 vCPUs (AMD EPYC).", "single points in VASP (r²SCAN, HSE06), 2 runs (113 to 116 atoms): 396 to 741 s each on 32 vCPUs (AMD EPYC, Intel Xeon).", "single points of a free atom or molecule in VASP, in several spin states (r²SCAN, HSE06) (3 atoms): 50 s on 16 vCPUs (AMD EPYC)."]}